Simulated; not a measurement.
{"formula": "Ba3YbRu2O9", "space_group": "P6_3/mmc", "property": "dielectric response", "method": {"name": "PBEsol+U (U = 3.5 eV on Ru and 5.4 eV on Yb) perturbation theory, at 0 K, in its magnetic order and averaged over that order's domains", "program": "dft", "known_error": "In our tests of PBEsol on magnetic insulators, nearly all with a U, the electronic permittivity was typically 17% above the measured one (17 crystals, whose mean errors ran from 5 to 40%), and the static one typically 15% off, mostly too high, and at worst by about 43% (19, many measured at room temperature), but no tested crystal had a moment on a 4d or 5d metal."}, "notes": ["HSE06, or a U, can also open a gap in a crystal that is really a metal, and an insulator's response then doesn't apply to it.", "The indices and the reflectance, at normal incidence, hold well below the gap and above the vibrations, and the polarisability is by Clausius and Mossotti's relation. A single permittivity is a mean over directions, and the single index and the reflectance follow from the mean electronic permittivity. The principal indices are listed lowest first, and the birefringence is their spread.", "Tensors have x along a and y in the plane of a and b, and a Born tensor is that of the atom at its site's listed position, with a row for each direction of the field. An element's sites are numbered in the structure's order.", "The listed frequencies are harmonic, at Γ and transverse, with each degenerate set given once. Stability away from Γ wasn't calculated.", "The values leave out spin–orbit coupling.", "The remaining notes are on the crystal's structure and ground state.", "r²SCAN binds trivalent Yb too weakly, by about 0.6 eV for each Yb atom beyond its usual error, and divalent YbCl₂ by 0.4, in our tests against measurement. It also puts Yb's filled 4f levels too high, which narrows the gap of a compound of divalent Yb or closes it.", "r²SCAN can give a metal moments that are too large, or that the real one lacks, and can choose the wrong order."], "caution": "Some of these results are doubtful; see the notes after them.", "values": {"static_permittivity": 29.9, "electronic_permittivity": 7.8, "ionic_permittivity": 22.1, "refractive_index": 2.79, "principal_refractive_indices": [2.472, 2.472, 3.342], "birefringence": 0.87, "reflectance_below_the_gap": 0.223, "electronic_polarisability_Å3_per_formula_unit": 35.0, "static_permittivity_tensor": [[23.7, 0, 0], [0, 23.7, 0], [0, 0, 42.2]], "electronic_permittivity_tensor": [[6.11, 0, 0], [0, 6.11, 0], [0, 0, 11.2]], "born_charges_e": [{"site": "Ba1", "mean": 2.35, "tensor": [[3.05, 0, 0], [0, 3.05, 0], [0, 0, 0.96]]}, {"site": "Ba2", "mean": 3.11, "tensor": [[2.96, 0, 0], [0, 2.96, 0], [0, 0, 3.41]]}, {"site": "Yb", "mean": 6.43, "tensor": [[5.43, 0, 0], [0, 5.43, 0], [0, 0, 8.44]]}, {"site": "Ru", "mean": 4.24, "tensor": [[4.06, 0, 0], [0, 4.06, 0], [0, 0, 4.61]]}, {"site": "O1", "mean": -1.79, "tensor": [[-1.61, 0, 0], [0, -2.74, 0], [0, 0, -1.0]]}, {"site": "O2", "mean": -3.02, "tensor": [[-1.7, 0, 0], [0, -3.64, -1.43], [0, -2.97, -3.74]]}], "infrared_active_frequencies_cm-1": [68, 89, 104, 106, 174, 180, 192, 272, 315, 339, 449, 524, 604, 618], "permittivity_that_each_adds": [4.91, 0.78, 0.94, 5.28, 2.18, 2.14, 1.12, 0.48, 0.73, 0.25, 0.1, 0.64, 1.53, 0.96], "other_optical_frequencies_cm-1": [26, 50, 62, 64, 64, 79, 85, 98, 99, 100, 104, 109, 119, 127, 142, 149, 163, 175, 180, 228, 240, 244, 252, 282, 286, 297, 312, 317, 338, 345, 384, 394, 397, 398, 454, 524, 593, 594, 594, 605, 628, 740, 785, 791], "highest_polar_longitudinal_frequency_cm-1": 731}, "structure": {"cell": {"a": 5.893, "c": 14.365}, "sites": [["Ba", "2b", 0, 0, 0.25], ["Ba", "4f", "1/3", "2/3", 0.0967], ["Yb", "2a", 0, 0, 0], ["Ru", "4f", "1/3", "2/3", 0.6604], ["O", "6h", 0.5116, 0.0232, 0.25], ["O", "12k", 0.1748, 0.3496, 0.5875]], "relaxed_in": "r²SCAN", "starting_structure": "a measured one from the Crystallography Open Database"}, "ground_state": {"method": "r²SCAN", "program": "dft", "energy_above_hull_meV_per_atom": 0, "magnetic_order": "ferrimagnetic", "kind_of_order_is_decided_in_this_method": false}, "notes_on_the_results": {"notes": ["In r²SCAN the gap is under 0.3 eV, so the crystal was relaxed again in PBEsol+U, with a U of 3.5 eV on Ru and 5.4 eV on Yb. These results are for that crystal, and the structure that is given is the one from which it began. The new cell is 2.1% smaller, and its gap on the k-mesh is 0.78 eV.", "The least direct gap is only 0.87 eV in PBEsol+U, whose gaps are usually too narrow, so the electronic permittivity and the figures that grow with it may be too large. In our tests r²SCAN's ε∞ was 7% above measurement in GaAs, but 29% in Cu₂O, whose band edge has d states.", "Of the 22.1 that the ions add to the mean permittivity, 5.28 comes from the vibration at 106 cm⁻¹ (kinetic energy 64% Ba, 15% O and 12% Ru), 4.91 from that at 68 cm⁻¹ (74% Ba and 10% Yb) and 2.18 from that at 174 cm⁻¹ (45% O, 39% Yb and 15% Ru). The polar vibrations' mean frequency, weighted by what each adds and taken over inverse squares, is 108 cm⁻¹.", "The lowest optical vibration's kinetic energy is 100% O, and the highest one's 95% O.", "The crystal has no gap in r²SCAN, and a separate run found one of 1.37 eV in HSE06.", "The lowest vibration at Γ, at 26 cm⁻¹, is too near zero to tell whether the crystal would distort.", "With so narrow a gap the electronic permittivity can be far off.", "The structure's symmetry forbids piezoelectricity.", "The remaining notes are on the crystal's structure and ground state.", "The magnetic order is undecided, since the lowest states are too close to rank with confidence.", "With an open 4f shell on Yb, the crystal may really have a gap: in our tests r²SCAN left none in NaYbS₂, to which HSE06 gave 2.2 eV.", "The ground state leaves out spin–orbit coupling, which is strong on Ru, and can change or remove the moments, and with them the order and any gap.", "A further run with spin–orbit coupling ended with markedly other moments than the ground state's, which may or may not be the coupling's doing."]}, "run_times": {"this_property": ["PBEsol+U single point, 2 runs (30 atoms, 36 k-points, spin-polarised): 2.2 to 2.8 min each on 4 vCPUs (Intel Xeon).", "PBEsol+U single point, 2 runs (30 atoms, spin-polarised): 68 s (147 k-points) and 3.5 min (192 k-points) on 16 vCPUs.", "PBEsol+U search for the lowest filling of the orbitals (30 atoms, 9 k-points, spin-polarised, light settings): 5.4 min on 4 vCPUs (Intel Xeon).", "PBEsol+U relaxation (30 atoms, 50 k-points, spin-polarised, 12 steps): 6.3 min on 16 vCPUs (Intel Xeon).", "PBEsol+U single point with band energies, 2 runs (30 atoms, 147 k-points, spin-polarised): 79 s (bands at 27 k-points) and 2.1 min (bands at 48 k-points) on 16 vCPUs (AMD EPYC).", "PBEsol+U DFPT Γ-point phonons, permittivity and Born charges with their ground state (30 atoms, 81 k-points, 384-point k-mesh for the field's response in a reduced basis, spin-polarised): 2.5 h on 32 vCPUs (Intel Xeon).", "Together these used 85 vCPU-hours."]}}